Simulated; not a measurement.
{"formula": "BiCuZrS4", "space_group": "Imma", "property": "infrared spectrum", "method": {"name": "r²SCAN, from the harmonic vibrations at Γ and the Born charges", "program": "dft", "known_error": "In our tests of r²SCAN on 200 measured infrared and Raman lines of 41 crystals, half of the frequencies were within 1.6% and nine in ten within 7%, soft ones worst, but no intensity was compared with a measurement."}, "notes": ["By symmetry, the optical modes are 5Ag + 2B1g + 4B2g + 4B3g, seen in Raman spectra alone; 8B1u + 6B2u + 6B3u, seen in infrared spectra alone; and 4Au, seen in neither.", "Only a few kinds of bond are examined in naming a mode's motion, so it may also stretch others.", "The lines are at their harmonic, transverse frequencies. Stability away from Γ wasn't calculated. Intensities are areas, averaged over directions and for a mole of the formula as it's written. A relative one has the largest as 100, and is null where symmetry forbids the line. Brackets give the direction of the field that is absorbed. Only the main shares of the kinetic energy are given.", "The values leave out spin–orbit coupling.", "The remaining notes are on the crystal's structure and ground state.", "r²SCAN puts Cu's and Ag's filled d levels too high, so such a compound's gap is typically 0.6 to 1.1 eV too narrow, and can close."], "caution": "Some of these results are doubtful; see the notes after them.", "structure": {"cell": {"a": 7.525, "b": 7.606, "c": 10.916}, "sites": [["Bi", "4a", 0, 0, 0], ["Cu", "4e", 0, 0.25, 0.6227], ["Zr", "4c", 0.25, 0.25, 0.25], ["S", "8h", 0, 0.0115, 0.2551], ["S", "8i", 0.2327, 0.25, 0.4845]], "relaxed_in": "r²SCAN", "starting_structure": "a calculated one from the Alexandria database"}, "values": {"infrared_active_lines": 20, "strongest_line_cm-1": 142, "its_intensity_km_per_mol": 1236, "total_intensity_km_per_mol": 4371, "highest_polar_longitudinal_frequency_cm-1": 336, "lines": [{"frequency_cm-1": 40, "symmetry": "Au", "relative_intensity": null, "raman_active": false, "kinetic_energy": "Bi 86%"}, {"frequency_cm-1": 41, "symmetry": "B2u (∥ b)", "relative_intensity": 0, "raman_active": false, "kinetic_energy": "Bi 76%"}, {"frequency_cm-1": 60, "symmetry": "B3u (∥ a)", "relative_intensity": 0, "raman_active": false, "kinetic_energy": "Zr 53%, Bi 33%"}, {"frequency_cm-1": 64, "symmetry": "B2u (∥ b)", "relative_intensity": 2, "raman_active": false, "kinetic_energy": "Cu 52%, Bi 44%"}, {"frequency_cm-1": 78, "symmetry": "B1u (∥ c)", "relative_intensity": 0, "raman_active": false, "kinetic_energy": "Bi 66%, Zr 28%"}, {"frequency_cm-1": 83, "symmetry": "B3g", "relative_intensity": null, "raman_active": true, "kinetic_energy": "Cu 99%"}, {"frequency_cm-1": 83, "symmetry": "B1u (∥ c)", "relative_intensity": 2, "raman_active": false, "kinetic_energy": "Bi 42%, Cu 42%"}, {"frequency_cm-1": 85, "symmetry": "Au", "relative_intensity": null, "raman_active": false, "kinetic_energy": "Zr 85%"}, {"frequency_cm-1": 93, "symmetry": "B3u (∥ a)", "relative_intensity": 7, "raman_active": false, "kinetic_energy": "Zr 48%, Cu 46%"}, {"frequency_cm-1": 106, "symmetry": "Ag", "relative_intensity": null, "raman_active": true, "kinetic_energy": "Cu 97%"}, {"frequency_cm-1": 106, "symmetry": "B2g", "relative_intensity": null, "raman_active": true, "kinetic_energy": "Cu 96%"}, {"frequency_cm-1": 119, "symmetry": "B2u (∥ b)", "relative_intensity": 16, "raman_active": false, "kinetic_energy": "Cu 35%, Bi 24%, S 23%", "motion": "stretches Cu–S"}, {"frequency_cm-1": 142, "symmetry": "B3u (∥ a)", "relative_intensity": 100, "raman_active": false, "kinetic_energy": "S 52%, Zr 28%, Cu 20%"}, {"frequency_cm-1": 145, "symmetry": "B1u (∥ c)", "relative_intensity": 10, "raman_active": false, "kinetic_energy": "Cu 42%, Bi 22%, Zr 22%"}, {"frequency_cm-1": 163, "symmetry": "B3u (∥ a)", "relative_intensity": 12, "raman_active": false, "kinetic_energy": "Zr 36%, S 36%, Cu 17%"}, {"frequency_cm-1": 163, "symmetry": "Au", "relative_intensity": null, "raman_active": false, "kinetic_energy": "S 90%"}, {"frequency_cm-1": 170, "symmetry": "B2u (∥ b)", "relative_intensity": 50, "raman_active": false, "kinetic_energy": "S 82%"}, {"frequency_cm-1": 174, "symmetry": "B1u (∥ c)", "relative_intensity": 89, "raman_active": false, "kinetic_energy": "S 75%, Zr 21%"}, {"frequency_cm-1": 185, "symmetry": "B3u (∥ a)", "relative_intensity": 7, "raman_active": false, "kinetic_energy": "S 92%"}, {"frequency_cm-1": 187, "symmetry": "B2u (∥ b)", "relative_intensity": 1, "raman_active": false, "kinetic_energy": "S 93%"}, {"frequency_cm-1": 201, "symmetry": "B1u (∥ c)", "relative_intensity": 0, "raman_active": false, "kinetic_energy": "Zr 70%, S 17%"}, {"frequency_cm-1": 214, "symmetry": "B1g", "relative_intensity": null, "raman_active": true, "kinetic_energy": "S 100%"}, {"frequency_cm-1": 219, "symmetry": "B3g", "relative_intensity": null, "raman_active": true, "kinetic_energy": "S 100%"}, {"frequency_cm-1": 220, "symmetry": "B1g", "relative_intensity": null, "raman_active": true, "kinetic_energy": "S 100%"}, {"frequency_cm-1": 222, "symmetry": "B1u (∥ c)", "relative_intensity": 0, "raman_active": false, "kinetic_energy": "S 97%"}, {"frequency_cm-1": 227, "symmetry": "Au", "relative_intensity": null, "raman_active": false, "kinetic_energy": "S 96%"}, {"frequency_cm-1": 229, "symmetry": "B2g", "relative_intensity": null, "raman_active": true, "kinetic_energy": "S 100%"}, {"frequency_cm-1": 231, "symmetry": "Ag", "relative_intensity": null, "raman_active": true, "kinetic_energy": "S 100%"}, {"frequency_cm-1": 242, "symmetry": "B3g", "relative_intensity": null, "raman_active": true, "kinetic_energy": "S 100%"}, {"frequency_cm-1": 265, "symmetry": "B2g", "relative_intensity": null, "raman_active": true, "kinetic_energy": "S 97%"}, {"frequency_cm-1": 266, "symmetry": "Ag", "relative_intensity": null, "raman_active": true, "kinetic_energy": "S 99%"}, {"frequency_cm-1": 269, "symmetry": "B3g", "relative_intensity": null, "raman_active": true, "kinetic_energy": "S 100%"}, {"frequency_cm-1": 283, "symmetry": "B2u (∥ b)", "relative_intensity": 26, "raman_active": false, "kinetic_energy": "S 65%, Zr 30%"}, {"frequency_cm-1": 294, "symmetry": "B1u (∥ c)", "relative_intensity": 12, "raman_active": false, "kinetic_energy": "S 74%, Zr 21%", "motion": "stretches Cu–S"}, {"frequency_cm-1": 295, "symmetry": "Ag", "relative_intensity": null, "raman_active": true, "kinetic_energy": "S 99%"}, {"frequency_cm-1": 300, "symmetry": "B3u (∥ a)", "relative_intensity": 6, "raman_active": false, "kinetic_energy": "S 77%, Zr 15%", "motion": "stretches Cu–S"}, {"frequency_cm-1": 316, "symmetry": "B2g", "relative_intensity": null, "raman_active": true, "kinetic_energy": "S 99%"}, {"frequency_cm-1": 319, "symmetry": "B1u (∥ c)", "relative_intensity": 13, "raman_active": false, "kinetic_energy": "S 86%", "motion": "stretches Cu–S"}, {"frequency_cm-1": 337, "symmetry": "Ag", "relative_intensity": null, "raman_active": true, "kinetic_energy": "S 100%", "motion": "stretches Cu–S"}]}, "ground_state": {"method": "r²SCAN", "program": "dft", "energy_above_hull_meV_per_atom": 17, "magnetic_order": "none"}, "notes_on_the_results": {"notes": ["The second strongest line, at 174 cm⁻¹, is 89% as strong as the strongest, so a small error could make them change places.", "The Born charges, as means over directions and each element's atoms, are 4.70 for Bi, 1.02 for Cu, 5.38 for Zr and −2.77 for S. A line's dipole needn't follow from the mean Born charges, since their principal values run from 2.65 to 7.34 for Bi, from 3.90 to 7.26 for Zr and from −3.76 to −1.98 for S."]}, "run_times": {"this_property": ["r²SCAN DFPT Γ-point phonons, permittivity and Born charges with their ground state (14 atoms, 5×5×5 k-mesh, further k-points of its own for the field's response): 2.2 min on 16 vCPUs (Intel Xeon)."]}}